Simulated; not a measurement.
{"formula": "In2Ti2O7", "space_group": "C2/m", "property": "lattice thermal conductivity", "of": {"temperature_K": 600}, "method": {"name": "the phonons' Boltzmann equation with three-phonon, four-phonon and isotope scattering, and wave-like tunnelling between branches, on forces from r²SCAN", "program": "The DFT code, phono3py 4.13 and FourPhonon 1.3, with our own scripts for the force constants", "known_error": "In our test of r²SCAN near 300 K on 7 crystals with such strongly damped phonons, it was typically a factor of 1.4 from the measured value, and mostly too low."}, "notes": ["The crystal is taken as perfectly ordered, and any mixing of its elements on one kind of site, as in a solid solution, would usually lower the conductivity, and greatly if their masses differ widely.", "The conductivity is a mean over directions, for the perfect lattice as it is at 0 K, whether or not that survives to this temperature.", "The force constants were fitted to the forces in 128 randomly displaced supercells, with Born charges found by perturbation theory with r²SCAN.", "The strongest bonds set the cubic forces' share, which says little of a loosely held atom.", "The carriers' medians are weighted by the heat that each mode carries, and that of the free path needn't be the product of the other two. These medians follow whichever modes still carry the heat, so more scattering can raise them.", "Branches are counted from the lowest at each wavevector.", "The phonons' mesh has 810 wavevectors, and a listed mode's share of the heat is that of all its equivalent wavevectors together. The modes nearest Γ also stand for the longer waves that the mesh misses, so their shares, and those of the lowest frequencies, depend on the mesh. The four-phonon rates are sampled at random, so the lifetime and share of a mode that is scattered mostly that way can be far off.", "Tunnelling between branches is in the conductivity, and is left out of the shares of the heat and of the medians.", "The grains' walls are taken to scatter every phonon. The values by axis within one grain have the bulk crystal's tunnelling.", "An element's sites are numbered in the order in which the structure lists them.", "Wavevectors q are in the reciprocal axes of the conventional cell.", "The remaining notes are on the crystal's structure and ground state.", "In a wide-gap oxide of Ti, V, Nb, Ta, Mo or W, the gap in r²SCAN is typically 0 to 15% below the measured edge of absorption, by our tests."], "caution": "Some of these results are doubtful; see the notes after them.", "structure": {"cell": {"a": 6.493, "b": 9.064, "c": 5.208, "beta": 100.72}, "sites": [["In", "4g", 0, 0.3117, 0], ["Ti", "4i", 0.2501, 0, 0.3994], ["O", "2c", 0, 0, 0.5], ["O", "4i", 0.429, 0, 0.7271], ["O", "8j", 0.2322, 0.1699, 0.2062]], "relaxed_in": "r²SCAN", "starting_structure": "a calculated one, made by putting other elements into a structure from the Materials Project or the Crystallography Open Database and relaxing it with the learned potential PET-OMat"}, "values": {"conductivity_W_per_m_K": 3.2, "conductivity_by_axis_W_per_m_K": {"a": 3.4, "b": 3.0, "c": 3.1}, "isotopically_pure_conductivity_W_per_m_K": 3.2, "conductivity_in_100_nm_grains_W_per_m_K": 2.5, "conductivity_by_axis_within_one_100_nm_grain_W_per_m_K": {"a": 2.9, "b": 2.3, "c": 2.5}, "frequency_below_which_heat_is_carried_in_100_nm_grains_cm-1": {"50%": 67, "90%": 357}, "percent_of_heat_by_the_lowest_three_branches_in_100_nm_grains": 75, "lattice_thermal_diffusivity_mm2_per_s": 1.1, "isochoric_heat_capacity_MJ_per_m3_K": 2.79, "heat_carriers": {"median_free_path_nm": 20, "median_speed_km_per_s": 2.9, "median_lifetime_ps": 5.8, "percent_of_heat_capacity_that_carries_half_the_heat": 0.67}, "frequency_below_which_heat_is_carried_cm-1": {"50%": 60, "90%": 289}, "percent_of_heat_by_frequency_cm-1": {"0 to 100": 79, "100 to 200": 10, "200 to 300": 2, "300 to 400": 3, "400 to 500": 1, "500 to 600": 1, "600 to 700": 1, "over 700": 4}, "percent_of_heat_by_branch": {"1": 37, "2": 24, "3": 19, "4": 2, "5": 1, "6": 1, "7 to 33": 15}, "modes_that_carry_the_most_heat": [{"branch": 1, "at": "q = (0, 1/5, 0)", "equivalent_wavevectors": 2, "frequency_cm-1": 21, "speed_km_per_s": 3.0, "lifetime_ps": 59, "percent_of_heat": 2.8}, {"branch": 1, "at": "q = (0, 1/5, 1/9)", "equivalent_wavevectors": 4, "frequency_cm-1": 26, "speed_km_per_s": 2.8, "lifetime_ps": 37, "percent_of_heat": 2.5}, {"branch": 3, "at": "q = (0, 0, 1/9)", "equivalent_wavevectors": 2, "frequency_cm-1": 46, "speed_km_per_s": 6.1, "lifetime_ps": 12, "percent_of_heat": 2.3}, {"branch": 1, "at": "q = (1/9, 1/5, 0)", "equivalent_wavevectors": 4, "frequency_cm-1": 24, "speed_km_per_s": 3.0, "lifetime_ps": 27, "percent_of_heat": 2.1}, {"branch": 3, "at": "q = (1/9, 1/5, 0)", "equivalent_wavevectors": 4, "frequency_cm-1": 61, "speed_km_per_s": 6.3, "lifetime_ps": 6.2, "percent_of_heat": 2.1}, {"branch": 1, "at": "q = (1/9, 0, 0)", "equivalent_wavevectors": 2, "frequency_cm-1": 18, "speed_km_per_s": 3.2, "lifetime_ps": 50, "percent_of_heat": 2.0}, {"branch": 1, "at": "q = (0, 0, 1/9)", "equivalent_wavevectors": 2, "frequency_cm-1": 21, "speed_km_per_s": 2.9, "lifetime_ps": 41, "percent_of_heat": 1.8}, {"branch": 3, "at": "q = (0, 1/5, 0)", "equivalent_wavevectors": 2, "frequency_cm-1": 43, "speed_km_per_s": 5.7, "lifetime_ps": 9.8, "percent_of_heat": 1.7}], "heat_capacity_weighted_anharmonic_linewidth_percent_of_frequency": 7.2, "cubic_forces_at_classical_thermal_displacements_percent_of_harmonic": 21, "four_phonon_percent_of_heat_carrying_phonons_scattering": 18, "tunnelling_percent_of_conductivity": 20}, "ground_state": {"method": "r²SCAN", "program": "dft", "energy_above_hull_meV_per_atom": 33, "magnetic_order": "none"}, "notes_on_the_results": {"notes": ["The conductivity would be 21% higher without four-phonon scattering, and unchanged in the relaxation-time approximation.", "Our own correction for the longest sound waves, which phono3py's mesh samples poorly, gives 12% of the conductivity.", "Tunnelling isn't calculated again for the mean values without four-phonon scattering, with one isotope of each element and in grains, but is held at 0.63 W/(m K).", "By the fitted force constants, the lowest optical mode at Γ is 108 cm⁻¹, with 72% of its kinetic energy on O (72% on O3) and 24% on Ti; and the lowest mode of the waves that double the cell, at q = (1/2, 1/2, 0), is 57 cm⁻¹, with 63% of its kinetic energy on In, 20% on Ti and 17% on O.", "At 600 K its phonons are strongly damped. Heat then also shifts their frequencies, which is left out, and can change the value by a third or more.", "A separate calculation of its harmonic spectrum, by frozen waves, found no imaginary mode at its own wavevectors."]}, "run_times": {"this_property": ["Drawing of randomly displaced supercells: 2 s on 4 vCPUs (AMD EPYC).", "r²SCAN single point, 34 runs: from 8 s to 18 s (both of those: 55 atoms, 9 k-points) on 16 vCPUs, summing to 6.3 min.", "r²SCAN single point, 98 runs: from 10 s (33 atoms, 6 k-points) to 48 s (55 atoms, 6 k-points) on 4 vCPUs (AMD EPYC), summing to 33 min.", "r²SCAN DFPT permittivity and Born charges with their ground state (11 atoms, 64 k-points, further k-points of its own for the field's response): 13 s on 16 vCPUs (Intel Xeon).", "phono3py and FourPhonon, phonon Boltzmann transport with three-phonon scattering and randomly sampled four-phonon processes, after a fit of force constants to given forces (11 atoms, 810 three-phonon q-points): 6.2 min on 16 vCPUs (Intel Xeon).", "Together these used 5.6 vCPU-hours."]}}